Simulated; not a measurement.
{"material": "amorphous SiO₂/largely crystalline HfO₂ with an oxide layer of 50% Mg and 50% Y", "family": "dipole layers between amorphous silica and largely crystalline hafnia", "design": {"dopant": "Mg", "codopant": "Y", "share": 50}, "added_cations_1e14_per_cm2": {"Mg": 3.63, "Y": 3.63}, "method": "Learned potentials made this structure. NEP89 quenched the two films, and PET-MAD relaxed them, and then, with every mass set to 25 u, melted the middle of the stack at 5000 K, held it at 3200 K for 4.5 ps, cooled it to 1400 K in 9 ps and then to 100 K, and relaxed it. r²SCAN at 500 eV (PAW, Γ point, dipole correction) then relaxed it for up to 12 steps, towards 0.12 eV/Å. Atoms tagged 0 stayed where the potentials put them, and those tagged 2 moved as one body. The undoped stacks' and crystalline oxides' values were calculated beforehand in the DFT code, with the same PAW files. A threshold shift is the vacuum step of a blank, which is the same stack with a layer of HfO₂, less this stack's.", "check_against_measurements": "This method missed its check: for six elements, differences between mean shifts were 0.32 V off, where 0.25 was allowed and predicting no change gives 0.44. That supports a large change's direction, and not its size. The other quantities are unchecked. Measured with Y alone, in other stacks: −0.14 V for 0.1 nm of its oxide, and −0.22 V for 0.7 nm (Zheng et al., IEEE Transactions on Electron Devices, 2022).", "limits": "There is no silicon channel, gate metal or fixed charge, and the layer was put at the interface by hand. The potentials have no explicit long-range electrostatics. PET-MAD's energies favour large dipoles more than r²SCAN's do, so it probably exaggerates differences between layers. The slab's free faces can set its gap. The melt's height is fixed by an assumed volume for each oxide, which the added thickness mostly repeats.", "note": "This is one small glass. Its step scatters from glass to glass by 0.6 to 1.2 V, depending on the layer, so only the mean of many is a prediction. A state's shares are as the DFT code divides it among the atoms, and another division would give other shares.", "zero_of_the_shifts": "The blank only adds HfO₂ to HfO₂, which should shift nothing, yet its vacuum step lies 0.26 ± 0.05 V from that of the stack with no layer, for an unknown cause. So the zero of these shifts is unsure by about that much, and those from the blank were mostly more negative than the measured ones.", "threshold_shift_of_all_cells_V": {"mean": -0.422, "standard_error": 0.072, "cells": 128, "mean_from_the_stack_with_no_layer": -0.158}, "r2SCAN": {"vacuum_step_hafnia_less_silica_eV": -0.971, "slab_gap_eV": 3.839, "highest_filled_state_shares": {"O": 0.94, "Si": 0.05, "Hf": 0.0, "Mg": 0.01, "Y": 0.0}, "lowest_empty_state_shares": {"O": 0.47, "Si": 0.0, "Hf": 0.52, "Mg": 0.0, "Y": 0.01}, "threshold_shift_V": -0.319, "largest_force_left_eV_per_angstrom": 0.104, "dopants": {"Mg": {"effective_coordination_number": 4.24, "oxygen_bond_angstrom": 1.998, "share_of_its_oxygens_on_Si": 0.6, "share_of_its_oxygens_on_Hf": 0.6}, "Y": {"effective_coordination_number": 4.98, "oxygen_bond_angstrom": 2.249, "share_of_its_oxygens_on_Si": 0.28, "share_of_its_oxygens_on_Hf": 0.78}}, "Si_O_Si_bridges": 43, "oxygens_on_one_Si": 10, "O_O_bonds": 0}, "structure_from_the_learned_potentials": {"cell_angstrom": [10.5, 10.5, 28.0], "elements": "O O O Si O Si Si Si Si O O O Si O O Si O O Si O Si O O Si O Si O Si O Si O O O O O Si O O Si O Si O O O O O O Si O O O O O O O Si O Si Si Si Si O Si O O O O O Si O O O O Hf O Hf Hf O O O O O O O O O Hf Hf O O O Hf O Hf O O O O Hf O Hf O O O Hf O Hf Hf O O O O Hf Hf Hf O Hf Hf O Hf O O O Hf Hf Hf O O O Hf O Hf O O O O O O O O Hf O O O Mg O O O O O O Mg Mg O O Y Y O Mg O Y Y", "tags": "101001111001011111000011000010001111110101010010000100011110101101010100221221221222211121211122222122112111212212211112111122121221112121111222111111111111111111", "positions_angstrom": [[3.734, 8.484, 10.242], [8.64, 5.703, 7.288], [2.419, 9.853, 8.645], [5.654, 4.928, 6.478], [6.681, 10.021, 8.588], [5.922, 0.931, 8.858], [9.58, 6.396, 15.112], [2.506, 3.936, 11.857], [1.402, 4.657, 8.996], [6.353, 4.644, 7.925], [8.553, 8.902, 7.17], [1.502, 2.515, 11.905], [1.719, 0.686, 8.269], [7.459, 0.447, 11.698], [9.694, 4.249, 12.018], [10.394, 9.186, 10.512], [4.611, 0.464, 9.686], [0.446, 10.392, 11.537], [2.967, 1.622, 5.7], [2.766, 3.223, 5.389], [8.082, 9.222, 8.667], [2.188, 3.916, 7.758], [7.737, 8.069, 9.801], [1.557, 1.078, 11.168], [8.873, 7.211, 5.141], [7.969, 4.474, 8.135], [9.904, 9.843, 5.129], [2.728, 4.519, 6.343], [9.058, 2.167, 10.703], [0.227, 0.651, 5.67], [0.451, 7.987, 6.511], [4.494, 1.259, 5.207], [7.774, 6.221, 11.728], [9.46, 9.84, 9.374], [8.27, 4.48, 9.7], [2.532, 8.373, 9.136], [1.406, 1.465, 9.618], [5.12, 9.835, 12.109], [8.563, 2.838, 5.747], [2.871, 0.234, 11.565], [8.208, 5.837, 5.717], [6.659, 2.008, 9.785], [2.876, 1.287, 7.294], [7.051, 3.016, 12.277], [8.455, 3.114, 7.361], [5.592, 3.574, 5.613], [0.805, 1.877, 14.574], [9.53, 8.482, 5.957], [0.432, 0.506, 7.286], [6.58, 5.996, 5.67], [1.726, 0.815, 5.008], [2.255, 4.741, 10.412], [4.114, 5.325, 6.604], [0.811, 6.047, 8.297], [7.326, 1.817, 5.332], [8.034, 7.696, 11.396], [3.994, 3.538, 12.113], [4.13, 9.974, 10.862], [6.612, 10.025, 12.7], [1.43, 6.865, 7.045], [7.511, 1.964, 11.165], [1.761, 5.754, 5.894], [9.47, 3.73, 10.519], [0.146, 3.782, 9.428], [8.563, 4.352, 5.062], [1.852, 4.6, 13.214], [5.712, 1.647, 7.446], [7.306, 8.581, 12.581], [5.797, 2.002, 5.875], [9.625, 8.273, 11.602], [2.737, 7.598, 7.675], [9.898, 2.016, 5.366], [8.232, 3.066, 21.179], [9.706, 10.065, 22.563], [4.276, 9.2, 18.048], [9.707, 3.065, 22.563], [1.868, 8.315, 21.46], [8.171, 7.178, 15.032], [0.501, 4.813, 22.931], [2.981, 6.565, 21.176], [2.241, 4.098, 16.65], [5.702, 6.567, 20.982], [8.56, 1.316, 22.992], [3.309, 4.815, 22.99], [8.23, 6.568, 21.18], [6.981, 1.214, 19.404], [6.53, 1.442, 15.865], [3.658, 5.335, 17.693], [0.501, 8.316, 22.934], [7.108, 4.645, 19.383], [5.701, 10.065, 20.982], [6.011, 10.099, 18.513], [4.246, 3.689, 18.55], [0.676, 6.486, 18.357], [0.455, 3.064, 20.975], [5.75, 1.315, 22.939], [2.984, 3.065, 21.175], [8.561, 8.317, 22.992], [4.455, 3.064, 22.566], [2.487, 7.964, 14.55], [7.119, 1.316, 21.467], [3.308, 1.316, 22.989], [5.233, 1.306, 17.542], [7.167, 10.168, 16.866], [7.12, 4.816, 21.466], [5.024, 2.239, 14.825], [6.244, 6.193, 15.648], [9.759, 9.226, 19.305], [0.452, 10.064, 20.976], [9.848, 2.358, 17.643], [0.453, 6.566, 20.977], [8.562, 4.818, 22.991], [3.788, 8.365, 16.089], [7.117, 8.317, 21.469], [1.871, 4.814, 21.46], [1.873, 1.503, 19.419], [7.317, 6.491, 18.717], [5.984, 2.917, 18.821], [10.332, 10.162, 17.773], [4.452, 10.065, 22.566], [1.18, 8.425, 19.277], [5.514, 6.371, 17.786], [1.98, 5.02, 19.155], [8.798, 3.84, 16.748], [1.869, 1.316, 21.459], [9.706, 6.566, 22.563], [10.164, 4.695, 18.122], [5.75, 4.815, 22.936], [6.909, 3.198, 17.035], [4.453, 6.564, 22.566], [5.705, 3.064, 20.981], [10.203, 0.987, 16.04], [9.496, 4.713, 14.945], [1.577, 1.548, 17.015], [3.308, 8.315, 22.988], [7.199, 8.523, 19.307], [0.501, 1.316, 22.931], [2.501, 7.051, 17.319], [4.157, 5.818, 15.7], [9.337, 7.369, 18.693], [1.139, 3.119, 18.346], [2.98, 10.066, 21.176], [8.23, 10.066, 21.179], [5.749, 8.315, 22.941], [0.215, 3.42, 13.455], [1.116, 8.231, 9.979], [8.532, 2.051, 15.494], [9.772, 9.782, 14.992], [7.833, 5.69, 16.964], [6.718, 0.029, 14.227], [5.666, 8.12, 15.441], [7.925, 4.75, 12.848], [7.692, 9.079, 15.231], [3.028, 10.209, 15.944], [0.059, 6.847, 13.896], [2.261, 10.281, 18.197], [0.636, 8.867, 13.65], [0.128, 6.62, 16.356], [5.447, 3.468, 13.324], [6.487, 4.899, 14.223], [1.97, 5.89, 14.993], [2.912, 1.914, 15.414]]}, "structure_after_r2SCAN": {"cell_angstrom": [10.5, 10.5, 28.0], "elements": "O O O Si O Si Si Si Si O O O Si O O Si O O Si O Si O O Si O Si O Si O Si O O O O O Si O O Si O Si O O O O O O Si O O O O O O O Si O Si Si Si Si O Si O O O O O Si O O O O Hf O Hf Hf O O O O O O O O O Hf Hf O O O Hf O Hf O O O O Hf O Hf O O O Hf O Hf Hf O O O O Hf Hf Hf O Hf Hf O Hf O O O Hf Hf Hf O O O Hf O Hf O O O O O O O O Hf O O O Mg O O O O O O Mg Mg O O Y Y O Mg O Y Y", "tags": "101001111001011111000011000010001111110101010010000100011110101101010100221221221222211121211122222122112111212212211112111122121221112121111222111111111111111111", "positions_angstrom": [[3.73, 8.456, 10.215], [8.64, 5.703, 7.288], [2.384, 9.842, 8.661], [5.654, 4.928, 6.478], [6.681, 10.021, 8.588], [5.904, 0.919, 8.846], [9.515, 6.314, 14.93], [2.493, 3.865, 11.787], [1.386, 4.649, 8.977], [6.353, 4.644, 7.925], [8.553, 8.902, 7.17], [1.481, 2.466, 11.854], [1.719, 0.686, 8.269], [7.487, 0.344, 11.561], [9.703, 4.183, 11.942], [10.376, 9.151, 10.473], [4.577, 0.452, 9.639], [0.422, 10.351, 11.501], [2.967, 1.622, 5.7], [2.766, 3.223, 5.389], [8.082, 9.222, 8.667], [2.188, 3.916, 7.758], [7.743, 8.023, 9.744], [1.53, 1.03, 11.137], [8.873, 7.211, 5.141], [7.969, 4.474, 8.135], [9.904, 9.843, 5.129], [2.728, 4.519, 6.343], [9.077, 2.102, 10.609], [0.227, 0.651, 5.67], [0.451, 7.987, 6.511], [4.494, 1.259, 5.207], [7.801, 6.148, 11.677], [9.454, 9.841, 9.356], [8.258, 4.444, 9.693], [2.518, 8.355, 9.128], [1.39, 1.464, 9.603], [5.103, 9.827, 12.043], [8.563, 2.838, 5.747], [2.844, 0.191, 11.529], [8.208, 5.837, 5.717], [6.638, 1.999, 9.766], [2.876, 1.287, 7.294], [7.097, 2.905, 12.239], [8.455, 3.114, 7.361], [5.592, 3.574, 5.613], [0.743, 1.716, 14.375], [9.53, 8.482, 5.957], [0.432, 0.506, 7.286], [6.58, 5.996, 5.67], [1.726, 0.815, 5.008], [2.214, 4.726, 10.393], [4.114, 5.325, 6.604], [0.811, 6.047, 8.297], [7.326, 1.817, 5.332], [8.03, 7.624, 11.329], [3.982, 3.433, 11.964], [4.105, 9.954, 10.809], [6.614, 9.96, 12.576], [1.43, 6.865, 7.045], [7.545, 1.886, 11.1], [1.761, 5.754, 5.894], [9.475, 3.672, 10.452], [0.129, 3.751, 9.345], [8.563, 4.352, 5.062], [1.85, 4.493, 13.15], [5.712, 1.647, 7.446], [7.255, 8.497, 12.485], [5.797, 2.002, 5.875], [9.598, 8.235, 11.549], [2.737, 7.598, 7.675], [9.898, 2.016, 5.366], [8.162, 2.943, 20.937], [9.635, 9.942, 22.322], [4.198, 9.092, 17.833], [9.637, 2.942, 22.322], [1.798, 8.192, 21.219], [8.102, 7.084, 14.854], [0.431, 4.69, 22.69], [2.911, 6.442, 20.934], [2.174, 4.003, 16.433], [5.632, 6.444, 20.74], [8.49, 1.193, 22.75], [3.239, 4.692, 22.748], [8.16, 6.445, 20.938], [6.912, 1.104, 19.174], [6.468, 1.353, 15.696], [3.587, 5.237, 17.482], [0.43, 8.193, 22.693], [7.044, 4.521, 19.152], [5.631, 9.942, 20.741], [5.934, 9.99, 18.314], [4.168, 3.584, 18.312], [0.604, 6.373, 18.168], [0.385, 2.941, 20.734], [5.679, 1.192, 22.697], [2.913, 2.942, 20.934], [8.491, 8.194, 22.751], [4.385, 2.941, 22.324], [2.427, 7.877, 14.38], [7.048, 1.193, 21.226], [3.238, 1.193, 22.747], [5.136, 1.194, 17.348], [7.108, 10.075, 16.691], [7.05, 4.693, 21.224], [4.964, 2.126, 14.646], [6.179, 6.122, 15.465], [9.68, 9.113, 19.081], [0.382, 9.941, 20.735], [9.782, 2.258, 17.442], [0.383, 6.443, 20.735], [8.492, 4.695, 22.75], [3.737, 8.262, 15.901], [7.046, 8.194, 21.227], [1.8, 4.69, 21.219], [1.821, 1.384, 19.187], [7.259, 6.377, 18.52], [5.896, 2.806, 18.604], [10.26, 10.064, 17.57], [4.382, 9.942, 22.325], [1.106, 8.313, 19.047], [5.45, 6.27, 17.58], [1.918, 4.902, 18.946], [8.722, 3.746, 16.561], [1.799, 1.193, 21.218], [9.636, 6.443, 22.322], [10.096, 4.589, 17.922], [5.68, 4.692, 22.694], [6.837, 3.095, 16.842], [4.383, 6.441, 22.324], [5.634, 2.941, 20.74], [10.12, 0.895, 15.848], [9.418, 4.633, 14.758], [1.501, 1.442, 16.802], [3.238, 8.192, 22.746], [7.128, 8.414, 19.077], [0.43, 1.193, 22.69], [2.421, 6.941, 17.118], [4.091, 5.762, 15.504], [9.266, 7.256, 18.482], [1.077, 3.007, 18.128], [2.91, 9.942, 20.935], [8.159, 9.943, 20.938], [5.678, 8.192, 22.7], [0.19, 3.32, 13.355], [1.103, 8.195, 9.965], [8.469, 1.973, 15.294], [9.686, 9.674, 14.839], [7.771, 5.593, 16.768], [6.72, -0.026, 14.087], [5.608, 8.051, 15.24], [7.933, 4.664, 12.792], [7.654, 8.988, 15.067], [2.943, 10.104, 15.731], [0.0, 6.765, 13.724], [2.177, 10.164, 17.97], [0.596, 8.791, 13.532], [0.045, 6.537, 16.18], [5.427, 3.362, 13.176], [6.42, 4.805, 14.077], [1.895, 5.82, 14.853], [2.854, 1.802, 15.214]]}, "run_times": ["melt and quench of 2 cells with the learned potential PET-MAD, 64 runs (162 atoms): 3,751 to 5,517 s each on 4 vCPUs (AMD EPYC).", "r²SCAN relaxation, 128 runs (162 atoms): 134 to 1,151 s each on 16 vCPUs (AMD EPYC, Intel Xeon).", "HSE06 single point, 4 runs (162 atoms): 426 to 586 s each on 16 vCPUs (AMD EPYC)."]}